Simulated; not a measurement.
{"formula": "Ba(OH)Br", "space_group": "Pnma", "property": "phonon spectrum", "method": {"name": "harmonic phonons by finite displacements in r²SCAN", "program": "The DFT code for the forces and phonopy 4.13 for the interpolation, with our own scripts for the force constants and sums", "known_error": "In our tests of r²SCAN on insulators without moments, the highest optical frequency at Γ, without any longitudinal shift, was typically 1.3% from the measured one (91 crystals) and the entropy at 298 K 1.2% (62), with nine in ten within about 6 and 4%, but one soft polar mode was 30% too low."}, "notes": ["The force constants are from frozen waves at 9 distinct wavevectors, on a superlattice that is at least 17 Å across.", "The LO–TO splitting is from Born charges and ε∞ found by perturbation theory with r²SCAN.", "The optical frequencies at Γ are without the shift of the longitudinal modes.", "The sums over the modes are given whether or not the crystal survives to each temperature, and leave out anharmonicity and thermal expansion.", "An instability between the calculated wavevectors could be missed, as could a weak one to a uniform strain.", "The Debye temperature is that of a Debye spectrum with the same mean frequency, and can lie far from the usual one, which rests on the sound waves.", "The dispersion's lines are in the reciprocal axes of the conventional cell, and run from Γ up to the wave that doubles the primitive cell. A point with * is interpolated, which is least sure for the lowest branches, and can make a real mode imaginary. At ζ = 0 the longitudinal modes have their shift for that direction.", "Wavevectors q are in the reciprocal axes of the conventional cell.", "The remaining notes are on the crystal's structure and ground state.", "The gap in r²SCAN is typically 20 to 30% too narrow, by our tests."], "structure": {"cell": {"a": 7.606, "b": 4.391, "c": 10.523}, "sites": [["Ba", "4c", 0.1966, 0.25, 0.0919], ["O", "4c", 0.3612, 0.25, 0.4624], ["H", "4c", 0.2645, 0.25, 0.4032], ["Br", "4c", 0.4654, 0.25, 0.8227]], "relaxed_in": "r²SCAN", "starting_structure": "a calculated one from the Materials Project"}, "values": {"has_imaginary_modes": false, "highest_frequency_cm-1": 3789, "optical_frequencies_at_gamma_cm-1": [35, 39, 44, 52, 60, 62, 63, 68, 71, 71, 74, 78, 83, 85, 85, 90, 90, 98, 99, 117, 124, 227, 230, 237, 249, 254, 254, 266, 266, 268, 270, 289, 304, 442, 449, 455, 461, 534, 538, 538, 566, 3787, 3788, 3788, 3788], "highest_longitudinal_frequency_at_gamma_cm-1": 3789, "frequencies_at_zone_boundary_cm-1": {"q = (0, 0, 1/2)": [22, 22, 24, 24, 38, 38, 60, 60, 61, 61, 62, 62, 77, 77, 81, 81, 85, 85, 95, 95, 104, 104, 123, 123, 229, 229, 252, 252, 254, 254, 266, 266, 269, 269, 309, 309, 446, 446, 459, 459, 537, 537, 558, 558, 3787, 3787, 3788, 3788], "q = (1/2, 0, 0)": [28, 28, 33, 33, 42, 42, 52, 52, 67, 67, 67, 67, 73, 73, 82, 82, 83, 83, 94, 94, 96, 96, 127, 127, 230, 230, 248, 248, 254, 254, 266, 266, 270, 270, 308, 308, 447, 447, 459, 459, 536, 536, 557, 557, 3788, 3788, 3789, 3789], "q = (1/2, 0, 1/2)": [28, 28, 32, 32, 47, 47, 51, 51, 63, 63, 68, 68, 79, 79, 82, 82, 83, 83, 89, 89, 96, 96, 128, 128, 232, 232, 244, 244, 254, 254, 266, 266, 270, 270, 311, 311, 446, 446, 459, 459, 544, 544, 546, 546, 3788, 3788, 3788, 3788], "q = (0, 1/2, 0)": [34, 34, 41, 41, 66, 66, 67, 67, 73, 73, 75, 75, 83, 83, 83, 83, 87, 87, 92, 92, 117, 117, 124, 124, 226, 226, 226, 226, 241, 241, 241, 241, 311, 311, 313, 313, 477, 477, 517, 517, 538, 538, 539, 539, 3786, 3786, 3786, 3786], "q = (0, 1/2, 1/2)": [35, 35, 39, 39, 67, 67, 68, 68, 73, 73, 74, 74, 82, 82, 83, 83, 86, 86, 93, 93, 116, 116, 125, 125, 226, 226, 226, 226, 241, 241, 241, 241, 310, 310, 313, 313, 477, 477, 516, 516, 539, 539, 539, 539, 3786, 3786, 3786, 3786], "q = (1/2, 1/2, 0)": [38, 38, 38, 38, 65, 65, 65, 65, 74, 74, 74, 74, 84, 84, 84, 84, 88, 88, 88, 88, 120, 120, 120, 120, 226, 226, 226, 226, 242, 242, 242, 242, 311, 311, 311, 311, 492, 492, 492, 492, 539, 539, 539, 539, 3786, 3786, 3786, 3786], "q = (1/2, 1/2, 1/2)": [38, 38, 38, 38, 67, 67, 67, 67, 72, 72, 72, 72, 85, 85, 85, 85, 87, 87, 87, 87, 120, 120, 120, 120, 226, 226, 226, 226, 242, 242, 242, 242, 311, 311, 311, 311, 492, 492, 492, 492, 539, 539, 539, 539, 3786, 3786, 3786, 3786]}, "dispersion_cm-1": {"(ζ, 0, 0)": {"ζ = 0": [0, 0, 0, 35, 39, 44, 52, 60, 62, 63, 68, 71, 71, 75, 78, 83, 85, 85, 90, 98, 99, 117, 117, 125, 227, 230, 237, 254, 254, 262, 266, 267, 268, 270, 289, 329, 442, 449, 455, 461, 538, 538, 550, 566, 3787, 3788, 3788, 3789], "ζ = 1/4*": [15, 18, 33, 35, 41, 42, 51, 53, 56, 64, 70, 72, 74, 79, 79, 80, 83, 86, 90, 93, 98, 107, 125, 126, 228, 230, 240, 253, 254, 257, 266, 267, 269, 270, 295, 321, 442, 449, 458, 460, 537, 537, 552, 563, 3787, 3788, 3788, 3789], "ζ = 1/2": [28, 28, 33, 33, 42, 42, 52, 52, 67, 67, 67, 67, 73, 73, 82, 82, 83, 83, 94, 94, 96, 96, 127, 127, 230, 230, 248, 248, 254, 254, 266, 266, 270, 270, 308, 308, 447, 447, 459, 459, 536, 536, 557, 557, 3788, 3788, 3789, 3789]}, "(0, ζ, 0)": {"ζ = 0": [0, 0, 0, 35, 39, 44, 52, 60, 61, 63, 68, 71, 74, 78, 83, 85, 85, 90, 90, 98, 99, 102, 117, 125, 227, 230, 237, 249, 254, 266, 267, 268, 270, 289, 294, 304, 449, 455, 461, 519, 534, 538, 538, 566, 3787, 3788, 3788, 3788], "ζ = 1/4*": [25, 29, 40, 47, 48, 48, 63, 69, 70, 72, 73, 75, 76, 80, 81, 85, 86, 90, 93, 95, 105, 109, 115, 115, 224, 225, 232, 236, 247, 250, 253, 257, 293, 303, 307, 308, 463, 472, 488, 519, 535, 535, 539, 555, 3786, 3786, 3787, 3787], "ζ = 1/2": [34, 34, 41, 41, 66, 66, 67, 67, 73, 73, 75, 75, 83, 83, 83, 83, 87, 87, 92, 92, 117, 117, 124, 124, 226, 226, 226, 226, 241, 241, 241, 241, 311, 311, 313, 313, 477, 477, 517, 517, 538, 538, 539, 539, 3786, 3786, 3786, 3786]}, "(0, 0, ζ)": {"ζ = 0": [0, 0, 0, 35, 42, 44, 52, 60, 61, 63, 68, 71, 71, 74, 78, 83, 85, 90, 90, 98, 98, 114, 117, 125, 227, 230, 249, 254, 254, 256, 266, 267, 268, 270, 304, 313, 442, 449, 455, 461, 534, 538, 550, 566, 3787, 3788, 3788, 3788], "ζ = 1/4*": [11, 12, 20, 31, 34, 51, 54, 55, 60, 62, 67, 68, 70, 79, 79, 83, 83, 89, 93, 97, 99, 110, 120, 124, 228, 230, 250, 254, 254, 255, 266, 266, 268, 270, 305, 312, 443, 448, 457, 460, 535, 538, 552, 564, 3787, 3787, 3788, 3788], "ζ = 1/2": [22, 22, 24, 24, 38, 38, 60, 60, 61, 61, 62, 62, 77, 77, 81, 81, 85, 85, 95, 95, 104, 104, 123, 123, 229, 229, 252, 252, 254, 254, 266, 266, 269, 269, 309, 309, 446, 446, 459, 459, 537, 537, 558, 558, 3787, 3787, 3788, 3788]}}, "density_of_states": {"bin_width_cm-1": 200, "percent_of_modes": [50, 25, 17, 0, 0, 0, 0, 0, 0, 0, 0, 0, 0, 0, 0, 0, 0, 0, 8]}, "mean_frequency_cm-1": 503, "mean_frequency_by_element_cm-1": {"Ba": 87, "O": 326, "H": 1522, "Br": 77}, "debye_temperature_of_the_mean_frequency_K": 965, "widest_gap_cm-1": 3220, "branch_groups": [{"branches": 24, "range_cm-1": [0, 128], "kinetic_energy_percent": {"Br": 50, "Ba": 46}}, {"branches": 12, "range_cm-1": [223, 329], "kinetic_energy_percent": {"O": 87}}, {"branches": 4, "range_cm-1": [442, 520], "kinetic_energy_percent": {"H": 93}}, {"branches": 4, "range_cm-1": [534, 566], "kinetic_energy_percent": {"H": 94}}, {"branches": 4, "range_cm-1": [3786, 3789], "kinetic_energy_percent": {"H": 94}}], "zero_point_energy_meV_per_atom": 93.6, "vibrational_free_energy_meV_per_atom": {"50 K": 92, "100 K": 87, "200 K": 67, "298 K": 37, "600 K": -91, "1000 K": -315}, "vibrational_entropy_J_per_K_mol_atoms": {"50 K": 6.2, "100 K": 13.9, "200 K": 25.0, "298 K": 32.8, "600 K": 47.8, "1000 K": 59.3}, "isochoric_heat_capacity_J_per_K_mol_atoms": {"50 K": 8.8, "100 K": 13.6, "200 K": 18.3, "298 K": 20.4, "600 K": 22.2, "1000 K": 22.9}, "isochoric_specific_heat_at_298_K_J_per_g_K": 0.348, "mean_on_site_force_constant_N_per_m": {"Ba": 92, "O": 328, "H": 277, "Br": 31}, "rms_displacement_along_one_axis_at_298_K_Å": {"Ba": 0.139, "O": 0.142, "H": 0.252, "Br": 0.15}, "rms_displacement_along_one_axis_at_0_K_Å": {"Ba": 0.045, "O": 0.07, "H": 0.169, "Br": 0.055}, "rms_displacement_by_axis_at_298_K_Å": {"Ba": {"a": 0.128, "b": 0.119, "c": 0.165}, "O": {"a": 0.132, "b": 0.135, "c": 0.159}, "H": {"a": 0.212, "b": 0.321, "c": 0.206}, "Br": {"a": 0.141, "b": 0.154, "c": 0.155}}}, "ground_state": {"method": "r²SCAN", "program": "dft", "energy_above_hull_meV_per_atom": 0, "magnetic_order": "none"}, "notes_on_the_results": {"notes": ["The zone's boundary is listed only where a wave doubles the cell. The softest mode there has 66% of its kinetic energy on Ba and 27% on Br, and moves the atoms mostly along b. H moves furthest."]}, "run_times": {"this_property": ["r²SCAN single point, 17 runs (16 atoms, 48 k-points): 19 to 24 s each on 4 vCPUs (AMD EPYC), summing to 6.0 min.", "r²SCAN single point, 72 runs: from 9 s (32 atoms, 24 k-points) to 41 s (64 atoms, 12 k-points) on 16 vCPUs (AMD EPYC), summing to 23 min.", "r²SCAN DFPT permittivity and Born charges with their ground state (16 atoms, 36 k-points, further k-points of its own for the field's response): 15 s on 16 vCPUs (AMD EPYC).", "phonopy, phonon spectrum and thermal properties from given force constants (16 atoms): 4 s on 4 vCPUs (AMD EPYC).", "phonopy, phonon density of states from given force constants (16 atoms): 3 s on 4 vCPUs (AMD EPYC).", "phonopy, phonon dispersion from given force constants (16 atoms): 2 s on 4 vCPUs (AMD EPYC).", "Together these used 6.7 vCPU-hours."]}}